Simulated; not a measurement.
{"formula": "C6H7Br2N", "space_group": "P2_1/c", "property": "Bader charges", "method": {"name": "r²SCAN+rVV10, with Bader's analysis of the density", "program": "our DFT code", "known_error": "In our tests on over 100 crystals, our DFT code's and VASP's mean charges of an element differed by 0.01 e in the median, and by about 0.3 e at most, in perchlorates, where our DFT code's match a calculation with all the electrons."}, "notes": ["Sites are numbered by element in the order of the structure's list, and are given only where an element's atoms differ by 0.05 e or more.", "A Bader charge is not an oxidation state: in a salt it's usually smaller, and in an alloy it also counts how the atoms share the space.", "Our own script averages the atoms' charges, and gives any maximum of the density on a bond between two like atoms of a non-metal or metalloid to those atoms.", "The remaining notes are on the crystal's structure and ground state.", "In a crystal of molecules, the gap in r²SCAN+rVV10 was typically 35 to 45% narrower than by G₀W₀ in our tests."], "structure": {"cell": {"a": 7.825, "b": 13.206, "c": 7.578, "beta": 103.05}, "sites": [["C", "4e", 0.0112, 0.1372, 0.2764], ["C", "4e", 0.1176, 0.6908, 0.8159], ["C", "4e", 0.1306, 0.7035, 0.3249], ["C", "4e", 0.2519, 0.631, 0.9133], ["C", "4e", 0.28, 0.6616, 0.4339], ["C", "4e", 0.3977, 0.6767, 0.0206], ["H", "4e", 0.0006, 0.6561, 0.734], ["H", "4e", 0.0376, 0.5634, 0.1937], ["H", "4e", 0.0896, 0.1723, 0.3977], ["H", "4e", 0.246, 0.5492, 0.909], ["H", "4e", 0.3033, 0.5807, 0.4484], ["H", "4e", 0.5139, 0.6854, 0.6116], ["H", "4e", 0.5067, 0.6354, 0.102], ["N", "4e", 0.4066, 0.722, 0.527], ["Br", "4e", 0.1786, 0.1084, 0.1206], ["Br", "4e", 0.3221, 0.0788, 0.7177]], "relaxed_in": "r²SCAN+rVV10", "starting_structure": "a measured one from the Crystallography Open Database"}, "values": {"mean_charges_e": {"C": 0.16, "H": 0.19, "N": -1.37, "Br": -0.44}, "charges_of_unlike_sites_e": {"C1": -0.04, "C2": -0.04, "C3": 0.04, "C4": 0.03, "C5": 0.48, "C6": 0.49, "H1": 0.13, "H2": 0.11, "H3": 0.11, "H4": 0.13, "H5": 0.16, "H6": 0.5, "H7": 0.16, "Br1": -0.16, "Br2": -0.72}, "mean_basin_volumes_Å3": {"C": 10.0, "H": 5.4, "N": 14.1, "Br": 39.4}}, "ground_state": {"method": "r²SCAN+rVV10", "program": "our DFT code", "energy_above_hull_meV_per_atom": 179, "magnetic_order": "none"}, "run_times": {"this_property": ["Our DFT code, r²SCAN+rVV10 single point with Bader charges (64 atoms, 63 k-points): 46 s on 16 vCPUs (Intel Xeon)."]}}